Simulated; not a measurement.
{"formula": "FeScIn2O6", "space_group": "R3", "property": "altermagnetism and spin splitting", "method": {"name": "r²SCAN+U (U = 2.5 eV on Fe)", "program": "dft", "known_error": "Its classing of a given order agreed with a second analysis for all 137 antiferromagnets in our tests, so it is as sure as the calculated order and structure."}, "notes": ["The remaining notes are on the crystal's structure and ground state.", "In our tests on oxides, the gap in r²SCAN with a U missed measured ones by 0.5 eV on average, and was about as often too wide as too narrow.", "r²SCAN+U can choose the wrong magnetic order, or give one to a crystal that really has none."], "structure": {"cell": {"a": 5.354, "c": 14.276}, "sites": [["Fe", "3a", 0, 0, 0], ["Sc", "3a", 0, 0, 0.4984], ["In", "3a", 0, 0, 0.2136], ["In", "3a", 0, 0, 0.7123], ["O", "9b", 0.0159, 0.3768, 0.2695], ["O", "9b", 0.0183, 0.7146, 0.1005]], "relaxed_in": "r²SCAN+U (U = 2.5 eV on Fe)", "starting_structure": "a calculated one from the Alexandria database"}, "values": {"is_altermagnet": false, "largest_spin_moment_within_a_sphere_μB": 4.0}, "ground_state": {"method": "r²SCAN+U", "program": "dft", "energy_above_hull_meV_per_atom": 55, "magnetic_order": "antiferromagnetic"}, "notes_on_the_results": {"notes": ["In the calculated order, spins are opposed in 2/3 of the Fe–Fe pairs at 5.35 Å and in 1/3 at 5.67 Å. The real crystal's pattern can be another.", "It isn't an altermagnet, since a translation takes one spin's atoms to the other's, which makes the two spins' bands the same at every k-point. None of the orders that were searched is one."]}}